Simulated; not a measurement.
{"formula": "Ba4Ag6F19", "space_group": "I23", "property": "band gap", "method": {"name": "HSE06, without phonons or spin–orbit coupling", "program": "dft", "known_error": "In our tests HSE06 and r²SCAN disagreed on which magnets are half-metals, as on Co₂MnSi and Co₂FeSi, and we have no test of one spin's gap against measurement."}, "notes": ["HSE06 exaggerates a metal's splitting of the spins, and can make a half-metal of one that really has no such gap, or no moments.", "The calculation keeps the crystal's symmetry, so it could miss a gap that needs orbitals or charges to order, or atoms to pair.", "The remaining notes are on the crystal's structure and ground state.", "Without a U, r²SCAN can turn an insulating oxide or halide with moments into a metal.", "r²SCAN can give a metal moments that are too large, or that the real one lacks, and can choose the wrong order."], "values": {"band_gap_eV": 0.0, "gap_of_one_spin_eV": 5.72, "sizes_of_the_largest_moments_within_atomic_spheres_μB": {"Ag": 0.52, "F": 0.13}}, "structure": {"cell": {"a": 9.724}, "sites": [["Ag", "12e", 0.1732, 0.5, 0], ["Ba", "8c", 0.1588, 0.1588, 0.1588], ["F", "2a", 0, 0, 0], ["F", "12d", 0.3259, 0, 0], ["F", "24f", 0.0591, 0.2937, 0.6931]], "relaxed_in": "r²SCAN", "starting_structure": "a calculated one from the Alexandria database"}, "ground_state": {"method": "r²SCAN", "program": "dft", "energy_above_hull_meV_per_atom": 31, "band_gap_eV": 0.0, "magnetic_order": "ferromagnetic"}, "notes_on_the_results": {"notes": ["It is a half-metal in HSE06: the majority spin has a gap of 5.72 eV, with the Fermi level about 2.1 eV above the gap's lower edge.", "In r²SCAN it is a half-metal too.", "The remaining notes are on the crystal's structure and ground state.", "The ground state's Fermi level lies about 0.3 eV above a gap of about 0.4 eV, with 1 electron between them for every 29 atoms."]}, "run_times": {"this_property": ["HSE06 single point with band energies, 2 runs (29 atoms, 32 k-points, bands at 2 k-points, spin-polarised): 1.9 to 2.4 min each on 32 vCPUs (Intel Xeon).", "PBEsol+U single point, 2 runs (29 atoms, 2×2×2 k-mesh, spin-polarised): 6 to 15 s each on 4 vCPUs.", "PBEsol+U search for the lowest filling of the orbitals (29 atoms, 2×2×2 k-mesh, spin-polarised, light settings): 53 s on 4 vCPUs (AMD EPYC).", "Together these used 2.4 vCPU-hours."]}}